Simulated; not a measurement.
{"formula": "La2Ir2AsPO2", "space_group": "P4mm", "property": "relaxed structure and formation energy", "method": {"name": "r²SCAN", "program": "our DFT code", "known_error": "On compounds other than oxides and halides in our tests, it missed measured formation enthalpies by 0.06 eV per atom and volumes by 1.6% on average. Its competing phases and elements may have used one too. Put on one zero, their energies agreed within 0.13 meV per atom in nine of ten, but about one magnetic run in fifty ended in another state."}, "notes": ["A learned potential took the relaxation's first steps, and DFT finished it. No distortion of lower symmetry was looked for, except any that an order of spins or orbitals brings, so the crystal may be unstable against one.", "The values with spin–orbit coupling rest on a further run, with no atom moved. All the others leave it out. In our tests on six compounds, our DFT code and VASP differed by 0.01 eV per atom on average in the coupling's effect on the formation energy.", "The hull is built from a list of measured and predicted phases of these elements, in the same method. Most of those were relaxed by a learned potential and then loosely by DFT, which in a few left the potential's cell as it was.", "In our tests the cohesive energies of 22 transition metals missed by 0.4 eV per atom on average, and a compound carries its elements' errors in proportion.", "The states at the Fermi level are averaged over about 0.1 eV.", "A label such as La1 counts that element's sites, in the structure's order.", "Our list of phases has no other structure of this formula, so none was compared."], "values": {"formation_energy_eV_per_atom": -2.122, "energy_above_hull_meV_per_atom": 0, "cohesive_energy_eV_per_atom": 6.38, "band_gap_eV": 0.0, "states_at_fermi_level_per_eV_per_atom": 0.28, "unenhanced_sommerfeld_coefficient_mJ_per_K2_per_mol_of_atoms": 0.65, "density_g_per_cm3": 9.34, "volume_Å3_per_atom": 17.78, "magnetic_order": "none", "formation_energy_with_spin_orbit_eV_per_atom": -2.11, "band_gap_with_spin_orbit_eV": 0.0, "states_at_fermi_level_with_spin_orbit_per_eV_per_atom": 0.3, "dimensions_of_bonding": 3, "is_polar": true, "nearest_neighbours_Å": {"Ir–P": 2.35, "La–O": 2.36, "Ir–As": 2.49}, "neighbours": {"La1": "4 O at 2.38 Å and 4 P at 3.37 Å", "La2": "4 O at 2.36 Å and 4 As at 3.38 Å [LaO₄As₄ square antiprism]", "Ir": "2 P at 2.35 Å, 2 As at 2.49 Å and 4 Ir at 2.86 Å [IrP₂As₂ tetrahedron, angles 107 to 118°]", "As": "4 Ir at 2.49 Å and 4 La at 3.38 Å", "P": "4 Ir at 2.35 Å and 4 La at 3.37 Å", "O": "4 La (2 at 2.36 and 2 at 2.38 Å)"}, "shortest_distances_of_other_pairs_Å": {"La–Ir": 3.61, "La–La": 3.78}, "lowest_mixture_of_other_formulas": [{"formula": "LaIrAsO", "space_group": "P4/nmm", "share_of_atoms": 0.5, "formation_energy_eV_per_atom": -2.051, "structure_is_from": "Alexandria"}, {"formula": "LaIrPO", "space_group": "P4/nmm", "share_of_atoms": 0.5, "formation_energy_eV_per_atom": -2.183, "structure_is_from": "Alexandria"}], "energy_above_that_mixture_meV_per_atom": -5}, "structure": {"cell": {"a": 4.038, "c": 8.722}, "sites": [["La", "1a", 0, 0, 0], ["La", "1b", 0.5, 0.5, 0.2844], ["Ir", "2c", 0.5, 0, 0.6574], ["As", "1a", 0, 0, 0.491], ["P", "1b", 0.5, 0.5, 0.7956], ["O", "2c", 0.5, 0, 0.1449]], "relaxed_in": "r²SCAN", "before_relaxation": {"source": "a calculated one from the Open Quantum Materials Database", "space_group": "P4mm", "cell": {"a": 4.054, "c": 8.625}, "sites": [["La", "1a", 0, 0, 0], ["La", "1b", 0.5, 0.5, 0.2852], ["Ir", "2c", 0.5, 0, 0.6563], ["As", "1a", 0, 0, 0.4853], ["P", "1b", 0.5, 0.5, 0.7978], ["O", "2c", 0.5, 0, 0.1448]]}}, "notes_on_the_results": {"notes": ["Through its 4 P and 4 O, La1 shares faces with 4 La, edges with 4 La and 4 Ir, and corners with 4 La and 8 Ir. Through its 4 As and 4 O, La2 shares faces with 4 La, edges with 4 La and 4 Ir, and corners with 4 La and 8 Ir. Through its 2 As and 2 P, Ir shares edges with 4 La and 4 Ir, and corners with 8 La and 4 Ir (Ir–As/P–Ir 109 to 118°).", "The formation energy is relative to double hcp La, fcc Ir, black As (not its usual form), black P (measured enthalpies usually start from red P or else from white P, which lies higher) and O₂ molecules.", "No lower state came from starting with parallel spins."]}, "run_times": {"relaxation_and_ground_state": ["The learned potential PET-MAD, first guess at the structure, which DFT may not use (8 atoms): 14 s on 4 vCPUs (Intel Xeon).", "Our DFT code, r²SCAN single point, 5 runs (8 atoms): from 6 s (216 k-points, light settings) to 13 s (576 k-points) on 4 vCPUs (AMD EPYC), summing to 47 s.", "Our DFT code, r²SCAN relaxation (8 atoms, 294 k-points, 7 steps): 27 s on 4 vCPUs (AMD EPYC).", "Our DFT code, r²SCAN relaxation (8 atoms, 576 k-points, 6 steps): 16 s on 16 vCPUs (AMD EPYC).", "Our DFT code, r²SCAN single point with band energies (8 atoms, 294 k-points, bands at 160 k-points): 15 s on 4 vCPUs (AMD EPYC).", "Our DFT code, r²SCAN single point with density of states (8 atoms, 128 k-points, 1,024-point k-mesh for the density of states): 10 s on 4 vCPUs (AMD EPYC).", "Our DFT code, r²SCAN+SOC single point with density of states (8 atoms, 128 k-points, 1,024-point k-mesh for the density of states): 23 s on 16 vCPUs (AMD EPYC).", "Together these used 18 vCPU-minutes."]}}